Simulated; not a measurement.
{"material": "Pmmn Cu₃Sn(001) on I4/mmm TaNi₂(001)", "family": "joints between two conductors", "design": {"substrate": "TaNi2", "film": "Cu3Sn", "fit": 1}, "method": "One abrupt interface between two stoichiometric slabs in vacuum, at 0 K, with the film strained to the substrate. Indices are on the axes of each space group's standard setting. Each crystal was relaxed beforehand in r²SCAN+rVV10 in VASP. The learned potential PET-MAD ranked its faces and endings, and with D3 chose the arrangement, and but for magnetic metals and some other magnets set the film's thinning and inner displacements and each slab's far face, which DFT holds as they are. r²SCAN+rVV10 in our DFT code (PAW, 480 eV, dipole correction) relaxed up to 6 Å on each side of the interface, and the same atoms of each slab alone, for up to three pairs of endings. The values are those of the pair with the highest work of separation less the cost of its two cuts, which is the potential's less what the bare slabs gain in DFT.", "check_against_measurements": {"summary": "The works were compared with published values for 30 pairs. The 6 pairs of solid elements, whose values rest on estimated surface energies, were 0.27 J/m² off (root mean square), but the 24 of a metal on a carbide, nitride or boride, mostly measured as liquid drops and then raised by 28% (the median by which the solid metals' calculated surface energies exceed their liquids' measured surface tensions), were 1.3 J/m² too high on average, and their differences hardly beat predicting none (1.15 against 1.26 J/m²). The work functions of 41 faces, nearly all of elements, were 0.31 eV off, and 0.11 eV too low on average. Works between other compounds, and the distance, are unchecked. About a fifth of the library was added after this comparison: most of its magnets, ordered alloys and semimetals, every crystal of over 24 atoms, and those with Pr, Nd or a noble gas.", "properties": {"work of separation": {"bar": "missed, with an error in a change of 1.18 J/m², against a bar of 0.45 and 1.44 for predicting no change", "least_change_taken_as_resolved": "1.45 J/m²"}, "contact potential": {"bar": "missed, with an error in a change of 0.41 eV, against a bar of 0.30 and 0.82 for predicting no change", "least_change_taken_as_resolved": "0.45 eV"}}}, "warnings": ["Nothing tests how far the two crystals would react in time, or whether this interface could be grown. Other faces, endings or oxygen contents can give very different values."], "caution": "Some of these results are doubtful; see the notes after them.", "substrate": {"formula": "TaNi2", "space_group": "I4/mmm", "lattice_lengths_A": [3.135, 3.135, 7.807], "face": "(001)", "cells_in_the_ending": 1, "outer_planes_before_relaxing": "Ni, Ta at 1.3 Å, Ni at 2.6 Å", "on_the_relaxed_bare_face": "each element's outermost atom lies at a depth of 0.0 Å for Ni and 1.2 Å for Ta", "bare_work_function_eV": 5.22}, "film": {"formula": "Cu3Sn", "space_group": "Pmmn", "lattice_lengths_A": [4.282, 5.459, 4.757], "face": "(001)", "cells_in_the_ending": 1, "outer_planes_before_relaxing": "CuSn, Cu₂ at 0.9 Å, Cu₂ at 2.4 Å", "on_the_relaxed_bare_face": "each element's outermost atom lies at a depth of 0.0 Å for Sn and 0.4 Å for Cu", "note": "The lattice lengths are the unstrained crystal's, and the bare levels the strained film's.", "bare_work_function_eV": 4.66}, "fit": "3 cells of Cu₃Sn(001) on 7 of TaNi₂(001), with [1-10] along [2-10], in 68.8 Å² and 135 atoms; the film is strained by +1.9% and −3.7% in the plane and +1.3% along its normal", "values": {"work_of_separation_J_per_m2": 3.26, "shortest_distance_across_A": 2.35, "contact_potential_eV": -0.56}, "standard_errors": {}, "definitions": {"work_of_separation_J_per_m2": "The energy to part the interface into two relaxed slabs, with the film still strained.", "shortest_distance_across_A": "The shortest distance between an atom of the substrate and one of the film.", "contact_potential_eV": "The film's work function less the substrate's, on the bare faces that join."}, "search": ["the learned potential PET-MAD, with D3's dispersion, relaxed 32 placings, and has a work of separation of 3.43 J/m² for this one", "TaNi₂ ends, before relaxing and in one cell of its face, in Ni, Ta at 1.3 Å, Ni at 2.6 Å", "Cu₃Sn ends, before relaxing and in one cell of its face, in CuSn, Cu₂ at 0.9 Å, Cu₂ at 2.4 Å"], "other_endings": [], "bonding": "shortest distance across 2.35 Å (Cu–Ni, the film's atom first); contacts within 1.17 times their covalent radii and 0.7 Å of both atoms' shortest: Cu–Ni 30.5 per nm² at 2.35–2.81 Å, Sn–Ni 13.1 per nm² at 2.43–3.02 Å, Cu–Ta 5.8 per nm² at 2.73–2.81 Å, Sn–Ta 1.5 per nm² at 2.91 Å", "structure": {"cell_A": [[3.135, 6.27, 0.0], [-9.404, 3.135, 0.0], [0.0, 0.0, 38.4]], "symbols": "Ni Ta Ni Ni Ta Ni Ni Ta Ni Ni Ta Ni Ni Ta Ni Ni Ta Ni Ni Ta Ni Ni Ta Ni Ni Ta Ni Ni Ta Ni Ni Ta Ni Ni Ta Ni Ni Ta Ni Ni Ta Ni Ni Ta Ni Ni Ta Ni Ni Ta Ni Ni Ta Ni Ni Ta Ni Ni Ta Ni Ni Ta Ni Sn Cu Cu Cu Cu Cu Cu Sn Sn Cu Cu Cu Cu Cu Cu Sn Sn Cu Cu Cu Cu Cu Cu Sn Sn Cu Cu Cu Cu Cu Cu Sn Sn Cu Cu Cu Cu Cu Cu Sn Sn Cu Cu Cu Cu Cu Cu Sn Sn Cu Cu Cu Cu Cu Cu Sn Sn Cu Cu Cu Cu Cu Cu Sn Sn Cu Cu Cu Cu Cu Cu Sn", "substrate_atoms": 63, "positions_from_the_learned_potential_A": [[-4.71, 4.7, 6.73], [-6.27, 3.13, 7.95], [-4.7, 4.7, 9.31], [-6.27, 3.14, 10.57], [-4.7, 4.7, 11.88], [-3.14, 6.27, 13.2], [-4.72, 4.71, 14.52], [-6.29, 3.08, 15.79], [-4.79, 4.59, 17.18], [-4.71, 7.84, 6.73], [-6.27, 6.27, 7.95], [-4.7, 7.84, 9.31], [-6.27, 6.27, 10.57], [-4.7, 7.84, 11.88], [-6.26, 3.11, 13.2], [-4.7, 7.8, 14.49], [-6.3, 6.23, 15.77], [-4.85, 7.79, 17.09], [-1.57, 4.7, 6.73], [-3.14, 3.13, 7.95], [-1.57, 4.7, 9.31], [-3.14, 3.14, 10.57], [-1.57, 4.7, 11.88], [-0.0, 6.28, 13.17], [-1.57, 4.74, 14.49], [-3.12, 3.19, 15.79], [-1.42, 4.77, 17.09], [-1.57, 7.84, 6.73], [-3.14, 6.27, 7.95], [-4.7, 1.57, 9.31], [-3.14, 6.27, 10.57], [-4.7, 1.57, 11.88], [-3.15, 3.16, 13.19], [-4.69, 1.57, 14.52], [-3.14, 6.27, 15.8], [-4.6, 1.68, 17.18], [-7.84, 4.7, 6.73], [3.13, 6.27, 7.95], [-7.84, 4.7, 9.31], [3.13, 6.27, 10.57], [-7.84, 4.7, 11.88], [-6.27, 6.27, 13.18], [-7.83, 4.69, 14.44], [-6.28, 9.37, 15.71], [-7.92, 4.62, 16.93], [1.56, 4.7, 6.73], [-0.0, 3.13, 7.95], [1.57, 4.7, 9.31], [-0.0, 3.14, 10.57], [1.57, 4.7, 11.88], [-6.26, 9.39, 13.16], [1.56, 4.7, 14.45], [0.01, 3.17, 15.7], [1.56, 4.7, 17.04], [-1.57, 1.57, 6.73], [-0.0, 6.27, 7.95], [-1.57, 1.57, 9.31], [-0.0, 6.27, 10.57], [-1.57, 1.57, 11.88], [-0.0, 3.14, 13.16], [-1.58, 1.59, 14.43], [0.03, 6.31, 15.75], [-1.48, 1.63, 16.92], [-4.65, 3.17, 31.67], [-5.17, 5.78, 31.27], [-3.34, 7.59, 30.7], [-2.82, 5.02, 30.7], [-5.46, 7.13, 29.19], [-4.89, 4.45, 29.19], [-2.56, 3.7, 28.55], [-3.08, 6.31, 28.28], [-4.65, 3.17, 26.81], [-5.17, 5.79, 26.6], [-3.34, 7.61, 25.89], [-2.83, 5.01, 25.89], [-5.44, 7.1, 24.41], [-4.9, 4.47, 24.4], [-2.54, 3.71, 23.7], [-3.08, 6.31, 23.51], [-4.62, 3.14, 22.06], [-5.13, 5.85, 21.8], [-3.37, 7.59, 21.11], [-2.84, 4.97, 21.13], [-5.37, 7.4, 19.57], [-4.8, 4.42, 19.69], [-2.82, 3.37, 18.55], [-3.12, 6.3, 18.72], [-5.7, 8.4, 31.67], [0.05, 1.6, 31.27], [-7.52, 6.55, 30.7], [-7.0, 3.98, 30.7], [-0.23, 2.95, 29.19], [-9.07, 3.4, 29.19], [-6.74, 2.65, 28.55], [-7.26, 5.26, 28.28], [-5.7, 8.4, 26.81], [0.05, 1.61, 26.6], [-7.52, 6.56, 25.89], [-7.01, 3.97, 25.89], [-0.22, 2.92, 24.41], [-9.08, 3.43, 24.4], [-6.76, 2.65, 23.69], [-7.27, 5.23, 23.54], [-5.69, 8.58, 21.95], [0.07, 1.6, 20.65], [-7.43, 6.57, 21.37], [-6.94, 3.92, 21.13], [-0.16, 2.98, 18.44], [-9.27, 3.26, 18.47], [-6.56, 2.9, 18.56], [-7.05, 5.45, 19.03], [-0.47, 4.22, 31.67], [-0.99, 6.83, 31.27], [-2.3, 2.37, 30.7], [1.36, 6.07, 30.7], [-4.41, 1.9, 29.19], [-0.71, 5.49, 29.19], [1.62, 4.74, 28.55], [-2.04, 1.08, 28.28], [-0.47, 4.22, 26.81], [-0.99, 6.83, 26.6], [-2.29, 2.38, 25.89], [1.35, 6.06, 25.89], [-4.4, 1.88, 24.41], [-0.72, 5.52, 24.4], [1.63, 4.75, 23.67], [-2.04, 1.12, 23.51], [-0.46, 4.04, 21.96], [-1.04, 6.72, 21.73], [-2.31, 2.41, 21.0], [1.32, 6.11, 21.31], [-4.58, 1.95, 19.7], [-0.94, 5.04, 19.56], [1.56, 4.69, 19.37], [0.68, 7.03, 18.94]], "relaxed_positions_A": [[-4.71, 4.7, 6.73], [-6.27, 3.13, 7.95], [-4.7, 4.7, 9.31], [-6.27, 3.14, 10.57], [-4.7, 4.7, 11.88], [-3.14, 6.27, 13.22], [-4.73, 4.71, 14.53], [-6.29, 3.08, 15.8], [-4.8, 4.6, 17.2], [-4.71, 7.84, 6.73], [-6.27, 6.27, 7.95], [-4.7, 7.84, 9.31], [-6.27, 6.27, 10.57], [-4.7, 7.84, 11.88], [-6.25, 3.11, 13.21], [-4.7, 7.81, 14.5], [-6.3, 6.23, 15.77], [-4.86, 7.79, 17.12], [-1.57, 4.7, 6.73], [-3.14, 3.13, 7.95], [-1.57, 4.7, 9.31], [-3.14, 3.14, 10.57], [-1.57, 4.7, 11.88], [-0.0, 6.27, 13.2], [-1.57, 4.72, 14.49], [-3.13, 3.19, 15.78], [-1.41, 4.76, 17.11], [-1.57, 7.84, 6.73], [-3.14, 6.27, 7.95], [-4.7, 1.57, 9.31], [-3.14, 6.27, 10.57], [-4.7, 1.57, 11.88], [-3.16, 3.16, 13.21], [-4.69, 1.57, 14.53], [-3.14, 6.27, 15.79], [-4.62, 1.69, 17.19], [-7.84, 4.7, 6.73], [3.13, 6.27, 7.95], [-7.84, 4.7, 9.31], [3.13, 6.27, 10.57], [-7.84, 4.7, 11.88], [-6.28, 6.27, 13.21], [-7.83, 4.67, 14.45], [-6.3, 9.37, 15.72], [-7.92, 4.6, 16.95], [1.56, 4.7, 6.73], [-0.0, 3.13, 7.95], [1.57, 4.7, 9.31], [-0.0, 3.14, 10.57], [1.57, 4.7, 11.88], [-6.27, 9.39, 13.18], [1.56, 4.7, 14.46], [0.01, 3.15, 15.71], [1.55, 4.71, 17.06], [-1.57, 1.57, 6.73], [-0.0, 6.27, 7.95], [-1.57, 1.57, 9.31], [-0.0, 6.27, 10.57], [-1.57, 1.57, 11.88], [0.0, 3.14, 13.18], [-1.58, 1.59, 14.44], [0.01, 6.3, 15.75], [-1.53, 1.63, 16.93], [-4.61, 3.18, 31.75], [-5.13, 5.79, 31.35], [-3.3, 7.6, 30.77], [-2.78, 5.03, 30.77], [-5.41, 7.13, 29.27], [-4.85, 4.45, 29.27], [-2.52, 3.7, 28.62], [-3.04, 6.32, 28.36], [-4.61, 3.18, 26.89], [-5.13, 5.79, 26.68], [-3.29, 7.61, 25.97], [-2.79, 5.02, 25.97], [-5.4, 7.11, 24.48], [-4.86, 4.48, 24.48], [-2.5, 3.71, 23.82], [-3.02, 6.32, 23.55], [-4.58, 3.13, 22.11], [-5.1, 5.86, 21.83], [-3.34, 7.59, 21.13], [-2.83, 5.0, 21.19], [-5.33, 7.58, 19.6], [-4.74, 4.43, 19.73], [-2.84, 3.32, 18.51], [-3.11, 6.3, 18.7], [-5.65, 8.41, 31.75], [0.09, 1.61, 31.35], [-7.48, 6.55, 30.77], [-6.96, 3.99, 30.77], [-0.19, 2.95, 29.27], [-9.03, 3.41, 29.27], [-6.7, 2.66, 28.62], [-7.22, 5.27, 28.36], [-5.65, 8.41, 26.89], [0.09, 1.61, 26.68], [-7.47, 6.57, 25.97], [-6.97, 3.97, 25.97], [-0.18, 2.93, 24.48], [-9.04, 3.43, 24.48], [-6.71, 2.65, 23.81], [-7.23, 5.24, 23.55], [-5.64, 8.6, 22.03], [0.15, 1.65, 20.67], [-7.4, 6.54, 21.36], [-6.89, 3.95, 21.08], [-0.11, 2.89, 18.42], [-9.36, 3.32, 18.46], [-6.59, 2.95, 18.58], [-6.89, 5.57, 18.92], [-0.43, 4.23, 31.75], [-0.95, 6.84, 31.35], [-2.25, 2.37, 30.77], [1.4, 6.08, 30.77], [-4.37, 1.91, 29.27], [-0.67, 5.5, 29.27], [1.66, 4.75, 28.62], [-1.99, 1.09, 28.36], [-0.43, 4.23, 26.89], [-0.95, 6.84, 26.68], [-2.25, 2.39, 25.97], [1.39, 6.06, 25.97], [-4.36, 1.88, 24.48], [-0.68, 5.52, 24.48], [1.67, 4.76, 23.74], [-2.01, 1.12, 23.5], [-0.43, 4.07, 22.03], [-0.97, 6.72, 21.62], [-2.26, 2.42, 20.91], [1.43, 6.2, 21.24], [-4.62, 2.01, 19.7], [-1.02, 4.8, 19.58], [1.52, 4.67, 19.4], [0.49, 6.89, 18.85]], "largest_force_eV_per_A": 0.043}, "notes_on_the_results": {"warnings": ["The joined cell has rearranged, moving an atom of Cu in Cu₃Sn by 1.2 Å, and another search could end elsewhere."]}, "run_times": ["structure search with the learned potential PET-MAD and D3 (135 atoms): 204 s on 16 vCPUs (AMD EPYC).", "r²SCAN+rVV10 relaxation of a slab in our DFT code, 3 runs (63 to 135 atoms): 83 to 596 s each on 16 vCPUs (Intel Xeon).", "r²SCAN+rVV10 single point of a slab in our DFT code (135 atoms): 713 s on 60 vCPUs (Intel Xeon).", "r²SCAN+rVV10 single point of a slab in our DFT code, 2 runs (63 to 72 atoms): 146 to 242 s each on 16 vCPUs (Intel Xeon)."]}